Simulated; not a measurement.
{"formula": "TlBr", "space_group": "Pm-3m", "property": "refractive index and optical absorption", "method": {"name": "r²SCAN+rVV10 by independent particles, moved to HSE06's gap, without excitons, local fields, phonons or spin–orbit coupling", "program": "dft", "known_error": "In our tests on 54 crystals with direct gaps over 1.2 eV, it missed the refractive index measured below the gap by 3% on average, while Abbe numbers were about a quarter too high, and absorption near the edge was often only half the measured."}, "notes": ["The onsets share the error of HSE06's gap. In our tests on ten halides of Tl or Pb, HSE06 without spin–orbit coupling missed the measured gap by 0.3 eV on average, either way.", "In our tests on five halides of Tl or Pb, HSE06's gap with the coupling was 0.4 to 1.0 eV narrower than the measured one.", "The remaining notes are on the crystal's structure and ground state.", "Without spin–orbit coupling, the gap in r²SCAN+rVV10 of a halide of Tl or Pb is typically about 10% too narrow.", "With spin–orbit coupling a gap in r²SCAN+rVV10 is usually too narrow, so it needn't be nearer the real one than the gap without."], "caution": "Some of these results are doubtful; see the notes after them.", "values": {"refractive_index_at_long_wavelengths": 2.4, "electronic_permittivity": 5.77, "refractive_index_at_589_nm": 2.58, "abbe_number": null, "onset_of_direct_absorption_at_1_per_μm_eV": 2.5, "onset_above_band_gap_eV": 0.03, "onset_of_direct_absorption_at_10_per_μm_eV": 3.5, "direct_absorption_at_589_nm_per_μm": 0, "efficiency_of_an_ideal_solar_cell_0.5_μm_thick_by_direct_absorption_percent": 12.1}, "measured": ["The measured electronic permittivity is 5.64, at 2 K (quoted by Du and Singh, arXiv:1001.5458, 2010).", "The measured refractive index is 2.35, for light of 750 nm (quoted by Ballard et al., University of Michigan Report 2389-11-S, 1959).", "An index that is measured with visible or near-infrared light lies above its long-wavelength limit, and the more so the nearer the light is to the gap.", "Measured: electronic permittivity 5.34 (290 K).", "Measured: electronic permittivity 5.34 (cubic).", "Measured: electronic permittivity 5.41 (CsCl type).", "Measured: refractive index 2.418 (at 589 nm).", "Measured: refractive index 2.418 (cubic, at 589 nm)."], "structure": {"cell": {"a": 3.946}, "sites": [["Tl", "1a", 0, 0, 0], ["Br", "1b", 0.5, 0.5, 0.5]], "relaxed_in": "r²SCAN+rVV10", "starting_structure": "a measured one from the Crystallography Open Database"}, "ground_state": {"method": "r²SCAN+rVV10", "program": "dft", "energy_above_hull_meV_per_atom": 0, "magnetic_order": "none"}, "notes_on_the_results": {"notes": ["Every transition is moved up by 0.29 eV, which makes the least direct gap 2.46 eV, as in HSE06. That is also its band gap.", "The transition across r²SCAN+rVV10's least direct gap, at X, is allowed: its Kane energy 2|p|²/m is 3.01 eV, as a mean over polarisations.", "Up to 9 eV, the mean ε₂, smoothed by 0.1 eV, has a peak of 14 at 5.5 eV.", "The index rises by 0.2016 from 656 to 486 nm, for an Abbe number of 7.8, which doesn't count, since the crystal absorbs at or near those wavelengths.", "Sunlight (AM1.5G) offers 6.7 mA/cm² above the band gap of 2.46 eV, of which a film 500 nm thick on a mirror, with no reflection at its front, absorbs 6.1. With only the radiative loss of a perfect absorber with that gap, a film's efficiency would be 12.1%.", "Spin–orbit coupling, which is left out, narrows the least direct gap by 0.21 eV, and may move the onsets by as much. A solar cell's efficiency could be far from this one."]}, "run_times": {"this_property": ["HSE06 single point with band energies (2 atoms, 128 k-points, bands at 1 k-point): 5 s on 16 vCPUs (Intel Xeon).", "r²SCAN+rVV10 single point with independent-particle optics, 2 runs (2 atoms, 256 k-points): 6 s (1 k-point for the optics, 5 empty bands) and 9 s (12 empty bands, k·p interpolation between the k-points) on 4 vCPUs (Intel Xeon).", "Together these used 2.3 vCPU-minutes."]}}